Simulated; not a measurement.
{"formula": "SrHgSn", "space_group": "P6_3mc", "property": "relaxed structure and formation energy", "method": {"name": "r²SCAN", "program": "our DFT code", "known_error": "On alloys and other crystals with few anions or none in our tests, it missed measured formation enthalpies by 0.05 eV per atom and volumes by 1.5% on average. Its competing phases and elements may have used one too. Put on one zero, their energies agreed within 0.13 meV per atom in nine of ten, but about one magnetic run in fifty ended in another state."}, "notes": ["A learned potential took the relaxation's first steps, and DFT finished it. No distortion of lower symmetry was looked for, except any that an order of spins or orbitals brings, so the crystal may be unstable against one.", "The values with spin–orbit coupling rest on a further run, with no atom moved. All the others leave it out. In our tests on six compounds, our DFT code and VASP differed by 0.01 eV per atom on average in the coupling's effect on the formation energy.", "The hull is built from a list of measured and predicted phases of these elements, in the same method. Most of those were relaxed by a learned potential and then loosely by DFT, which in a few left the potential's cell as it was.", "The states at the Fermi level are averaged over about 0.1 eV.", "r²SCAN puts grey tin, the reference for Sn, about 0.1 eV per atom too far below white tin, the metal (against the real difference in Mehl et al., arXiv:2010.07168). So a metal's formation energy can be about 0.1 eV too high for each Sn atom, as our fit to measured intermetallics also finds, with a wide scatter. That changes its energy above the hull only where elemental Sn is a competing phase."], "values": {"formation_energy_eV_per_atom": -0.643, "energy_above_hull_meV_per_atom": 0, "cohesive_energy_eV_per_atom": 2.48, "band_gap_eV": 0.0, "states_at_fermi_level_per_eV_per_atom": 0.08, "unenhanced_sommerfeld_coefficient_mJ_per_K2_per_mol_of_atoms": 0.19, "density_g_per_cm3": 7.69, "volume_Å3_per_atom": 29.29, "magnetic_order": "none", "formation_energy_with_spin_orbit_eV_per_atom": -0.677, "band_gap_with_spin_orbit_eV": 0.0, "states_at_fermi_level_with_spin_orbit_per_eV_per_atom": 0.08, "dimensions_of_bonding": 3, "is_polar": true, "nearest_neighbours_Å": {"Hg–Sn": 2.92, "Sr–Hg": 3.32}, "neighbours": {"Sr": "6 Hg (3 at 3.32 and 3 at 3.77 Å) and 6 Sn (3 at 3.38 and 3 at 3.70 Å)", "Hg": "4 Sn (3 at 2.92 and 1 at 3.52 Å) and 6 Sr (3 at 3.32 and 3 at 3.77 Å)", "Sn": "4 Hg (3 at 2.92 and 1 at 3.52 Å) and 6 Sr (3 at 3.38 and 3 at 3.70 Å)"}, "lowest_mixture_of_other_formulas": [{"formula": "Sr3Hg4Sn2", "space_group": "C2/m", "share_of_atoms": 0.75, "formation_energy_eV_per_atom": -0.611, "structure_is_from": "Alexandria"}, {"formula": "SrSn2", "space_group": "P6_3mc", "share_of_atoms": 0.25, "formation_energy_eV_per_atom": -0.604, "structure_is_by_analogy": true}], "energy_above_that_mixture_meV_per_atom": -33}, "structure": {"cell": {"a": 4.932, "c": 8.345}, "sites": [["Sr", "2a", 0, 0, 0], ["Hg", "2b", "1/3", "2/3", 0.2046], ["Sn", "2b", "1/3", "2/3", 0.7825]], "relaxed_in": "r²SCAN", "before_relaxation": {"source": "a calculated one from the Materials Project", "space_group": "P6_3mc", "cell": {"a": 4.944, "c": 8.315}, "sites": [["Sr", "2a", 0, 0, 0], ["Hg", "2b", "1/3", "2/3", 0.2034], ["Sn", "2b", "1/3", "2/3", 0.7823]]}}, "notes_on_the_results": {"notes": ["The formation energy is relative to fcc Sr (ferromagnetic in r²SCAN, unlike the real metal; the moments lower it by about 8 meV per atom), solid Hg and grey Sn.", "Learned potentials relaxed some other structures of this formula and put them higher, and DFT didn't calculate them, so one may still be lower. The nearest are in space groups P6_3/mmc and C2/m, and are estimated to lie about 20 and 35 meV per atom higher.", "The relaxed crystal is itself among the listed phases, one from the Materials Project, and the Materials Project or the COD lists a sample in its space group.", "No lower state came from starting with parallel spins.", "It has no gap, as the valence and conduction bands overlap, by at least 0.67 eV.", "With spin–orbit coupling it has no gap, as the valence and conduction bands overlap by at least 0.23 eV. Without it there is none, as they overlap by at least 0.67 eV. The two overlaps come from different k-points, so a change in them needn't all be the coupling's."]}, "run_times": {"relaxation_and_ground_state": ["Our DFT code, r²SCAN single point, 5 runs (6 atoms): from 9 s (245 k-points, light settings) to 16 s (600 k-points) on 4 vCPUs (AMD EPYC), summing to 64 s.", "Our DFT code, r²SCAN relaxation (6 atoms, 320 k-points, 6 steps): 20 s on 4 vCPUs (AMD EPYC).", "Our DFT code, r²SCAN single point with band energies, 3 runs (6 atoms, 320 k-points): from 15 s (bands at 6 k-points) to 35 s (bands at 125 k-points) on 4 vCPUs (AMD EPYC), summing to 66 s.", "Our DFT code, r²SCAN single point with band energies (6 atoms, 320 k-points, bands at 349 k-points): 14 s on 16 vCPUs (AMD EPYC).", "Our DFT code, r²SCAN single point with density of states (6 atoms, 144 k-points, 1,152-point k-mesh for the density of states): 18 s on 4 vCPUs (AMD EPYC).", "Our DFT code, r²SCAN+SOC single point with density of states (6 atoms, 144 k-points, 1,152-point k-mesh for the density of states): 25 s on 16 vCPUs (AMD EPYC).", "Our DFT code, r²SCAN+SOC single point with band energies (6 atoms, 144 k-points, bands at 10 k-points): 33 s on 4 vCPUs (AMD EPYC).", "Together these used 24 vCPU-minutes."]}}